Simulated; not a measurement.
{"fragment": "NbI3", "formula": "NbI3", "face": "NbSi₂(10-12)", "about": "Part of a network of reactions for the thermal atomic layer deposition of NbSi2 on itself. The slab was cut from the crystal at rev-vdW-DF2's lattice (a = 4.810, c = 6.607 Å), and is 7.6 Å thick, with its lowest 52% of atoms held and Si outermost. In rev-vdW-DF2 it had the lowest surface energy, by only 1 to 3%, of 24 endings of 6 low-index faces that aren't polar, each in its smallest cell, at chemical potentials midway between those of the film's equilibria with its two neighbouring solids. In rev-vdW-DF2's tests of this slab with Cl, CO and an adatom, a finer k-mesh than the energies' moved an energy of adsorption by up to 0.006 eV (0.5%), a wider cell (where the site was the same) by 0.01 eV (1.0%), and more held layers by 0.03 eV (2.5%), where the percentages are of those energies' mean size.", "method": "Plane-wave PAW DFT. rev-vdW-DF2 made the structures and vibrations, from starts that learned potentials proposed, and r²SCAN+rVV10, optB88-vdW and RPBE are single points on those structures. optB88-vdW is close kin to rev-vdW-DF2, so their agreement shows little, and RPBE has no dispersion, so it binds large fragments too weakly. A star marks what is adsorbed. Each fragment is alone in its cell on a clean face, where a film that grows is crowded and rough. Energies are electronic, with no zero-point energy unless they say so. The slab is Nb27Si60, with its lowest 45 atoms held, in a cell of 1.53 nm² by 25 Å, with a dipole correction. Its k-mesh is 2×2 shifted for structures and 3×3 shifted for energies, which are extrapolated from a Gaussian smearing of 0.2 eV. Each energy had a search for lower electronic states. rev-vdW-DF2's also tested for a magnet, and the other methods have spin only where it found one. Free molecules and solids were relaxed in rev-vdW-DF2 too, in cells and meshes of their own, and each method has one cutoff for them and the slab. Atoms count as bonded within 1.22 times the sum of their covalent radii plus 0.1 Å, and hollows of different stacking aren't told apart. Wavenumbers are with the slab held still, so by the reduced mass the stretch of a bond to one of its atoms is too low, by up to about half where that atom is much the lighter.", "search": "The learned potential PET-MAD relaxed 112 starts, which were made by docking it at random sites. It then tried 64 changes to the lowest. Another learned potential relaxed 144 more starts. DFT relaxed 5 of the proposed structures.", "known_errors": ["Against 9 binding energies of H, O and small molecules on Ru, Rh and Ir, derived from measurements, the mean absolute error was 0.33 eV (29% of the mean size) in rev-vdW-DF2, 0.49 (43%) in r²SCAN+rVV10, 0.33 (29%) in optB88-vdW and 0.29 (25%) in RPBE. In rev-vdW-DF2, all of them were too strong. RPBE's error is mostly that of NH₃ and two alkanes, which it binds too weakly or not at all. In rev-vdW-DF2, 7 differences between them of over 0.2 eV (0.61 on average) were 25% off, and 100% had the right sign. So rev-vdW-DF2 missed our pass mark (0.2 eV and 25%, with differences under 50% off and 85% right in sign). Trends between faces are barely tested. No measured case had a halogen, a precursor or a large ligand, or was on Mo or a compound.", "In all 26 whole reactions that were checked against tabulated enthalpies (of metal halides, carbonyls and RuO₄), all four methods put the way from the gaseous precursor to the film too far uphill, by a mean 1.6 to 1.9 eV a molecule (47% to 57% of the mean size). Their spread doesn't show this error, and how it's shared among the steps is unknown.", "A random 75 early fragments were searched again, about three times as hard and from another seed. In rev-vdW-DF2 that found a state over 0.1 eV lower (3% of a mean formation energy) in 6 of them, by at most 0.8 eV. The larger ones among them had had about 50 to 65 starts on PET-MAD, where later ones have 112."], "first_starts_that_became_something_else_on_PET-MAD": {"NbI2* + I*": 33}, "adsorption_energy_eV": {"reaction": "NbI3(g) → NbI3*", "unpaired_electrons_in_the_gas": 2, "rev-vdW-DF2": -5.14, "r²SCAN+rVV10": -5.14, "optB88-vdW": -4.96, "RPBE": -3.46, "range": "1.68 eV, 36% of their mean size (0.18 eV without RPBE)", "signs": "agree"}, "formation_energy_eV": {"reaction": "Nb(solid) + 3 HI(g) → NbI3* + 1.5 H2(g)", "rev-vdW-DF2": -5.28, "r²SCAN+rVV10": -5.75, "optB88-vdW": -5.37, "RPBE": -4.03, "range": "1.72 eV, 34% of their mean size (0.47 eV without RPBE)", "signs": "agree"}, "desorption": {"about": "Whole, by detailed balance with an ideal gas, assuming that every collision sticks with no barrier, on 15 sites a nm². It may react sooner. The adsorbate's atoms vibrate harmonically on a rigid slab, with imaginary modes and those under 50 cm⁻¹ raised to that, which understates the entropy of what is loosely bound.", "°C": [200, 300, 400], "rev-vdW-DF2_zero_point_change_on_adsorbing_eV": 0.03, "free_energy_of_adsorption_at_10_Pa_eV": {"rev-vdW-DF2": [-3.58, -3.27, -2.96], "r²SCAN+rVV10": [-3.58, -3.27, -2.96], "optB88-vdW": [-3.4, -3.09, -2.79], "RPBE": [-1.9, -1.59, -1.28]}, "log10_rate_constant_per_s": {"rev-vdW-DF2": [-34.5, -25.2, -18.7], "r²SCAN+rVV10": [-34.6, -25.2, -18.7], "optB88-vdW": [-32.7, -23.7, -17.4], "RPBE": [-16.6, -10.4, -6.1], "range": [18.0, 14.8, 12.6], "range_without_RPBE": [1.9, 1.5, 1.3]}}, "in_rev-vdW-DF2": {"bonded": "Nb to 2 Nb and 4 Si; I to 1 Nb (×2)", "bonds_to_the_slab_Å": {"Nb1–Si(s)": [2.57, 2.57, 2.61, 2.81], "Nb1–Nb(s)": [2.96, 3.46], "I2–Nb(s)": [2.93], "I3–Nb(s)": [2.95]}, "own_bonds_Å": {"Nb1–I2": 2.83, "Nb1–I3": 2.9, "Nb1–I4": 2.81}, "bader_charge_e": -0.19, "bader_charges_e": {"Nb1": 1.04, "I2": -0.4, "I3": -0.4, "I4": -0.43}, "work_function_eV": {"clean": 4.98, "with_it": 5.05}, "d_band_centre_of_the_bonded_atoms_when_clean_eV": 0.64, "largest_move_of_a_slab_atom_Å": 0.84, "wavenumbers_cm-1": "19 27 37 41 69 82 96 103 110 175 199 224", "poses_and_their_eV_above_it_on_the_structures_mesh": [["Nb to 2 Nb and 4 Si; I to 1 Nb (×2)", 0.0], ["Nb to 2 Nb and 4 Si; I to 1 Nb (×2); I to 1 Si", 0.0], ["Nb to 2 Nb and 5 Si; I to 1 Nb; I to 1 Nb and 1 Si; I to 1 Si", 0.08], ["Nb to 2 Nb and 5 Si; I to 1 Nb and 1 Si; I to 1 Si; I to 1 Nb", 0.08], ["Nb to 2 Nb and 5 Si; I to 1 Nb (×2)", 0.1]], "structure_Å": "Nb1 0.00 0.00 1.01; I2 -1.96 -1.73 2.10; I3 0.10 2.62 2.24; I4 1.88 -0.72 2.97; Si(s) -0.33 -0.20 -1.53; Nb(s) 0.46 2.38 -0.68; Nb(s) -2.78 -1.20 -0.67; Si(s) 1.52 -1.75 -0.58; Si(s) 2.31 0.60 -0.06; Si(s) -2.02 1.24 0.01"}, "doubts": ["Some of these results are doubtful; see the notes after them."], "notes_on_the_results": {"doubts": ["It moves distant atoms of the slab by up to 0.84 Å, so its energy may include a change of the face itself."]}, "run_times": ["a search for a fragment's poses with the learned potential PET-MAD (91 atoms): 638 s on 16 vCPUs (AMD EPYC).", "relaxations with a learned potential, and not DFT (91 atoms): 37 s on one shared H100.", "rev-vdW-DF2 relaxation of a slab, 6 runs (87 to 91 atoms): 33 to 251 s each on 16 vCPUs (AMD EPYC).", "rev-vdW-DF2 single point on a slab, with a search for lower electronic states, 4 runs (87 to 91 atoms): 16 to 303 s each on 16 vCPUs (AMD EPYC).", "r²SCAN+rVV10 single point on a slab, with a search for lower electronic states, 2 runs (87 to 91 atoms): 89 to 155 s each on 16 vCPUs (AMD EPYC).", "optB88-vdW single point on a slab, with a search for lower electronic states, 2 runs (87 to 91 atoms): 48 to 62 s each on 16 vCPUs (AMD EPYC).", "RPBE single point on a slab, with a search for lower electronic states, 2 runs (87 to 91 atoms): 24 to 36 s each on 16 vCPUs (AMD EPYC).", "rev-vdW-DF2 force constants of an adsorbate by finite differences in the DFT code (91 atoms): 364 s on 16 vCPUs (AMD EPYC)."]}